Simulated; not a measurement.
{"material": "amorphous Fe₄₆Co₃₈B₁₆", "nominal_atomic_percent": {"B": 16.0, "Co": 38.0, "Fe": 46.0}, "how_its_cells_were_made": "The learned potential PET-OMat-S 1.0 cooled 4 melts of about 100 atoms (starting temperature 2600 to 2800 K) at 72 to 78 K/ps, with its pressure corrected to DFT's, to 45% of their starting temperature, and then to 300 K in a few ps. VASP, in r²SCAN at one k-point, with collinear spin from a ferromagnetic start, then relaxed each glass's atoms and volume at 0 K. So fast a quench leaves more disorder than a real glass has, and the composition may really crystallise or unmix.", "cell": "Number 4 of 4. One cell's values scatter about the glass's.", "atoms_in_the_cell": {"B": 16, "Co": 38, "Fe": 46}, "structure": {"method": "A learned potential's quench, relaxed in r²SCAN by VASP.", "cubic_cell_side_angstrom": 10.191, "positions_angstrom": {"B": [[3.86, 3.95, 6.27], [9.79, 3.19, 8.48], [8.42, 1.74, 5.63], [6.09, 5.33, 2.06], [6.92, 7.49, 4.67], [2.92, 3.31, 0.71], [7.61, 1.55, 1.46], [0.9, 7.06, 8.51], [2.15, 8.31, 2.05], [7.92, 8.26, 8.78], [4.73, 5.49, 9.09], [4.18, 0.49, 1.6], [8.45, 7.0, 5.22], [4.05, 9.27, 4.51], [0.86, 1.1, 2.73], [3.25, 5.09, 10.17]], "Co": [[3.82, 8.94, 0.28], [6.26, 4.62, 0.07], [5.0, 6.58, 0.66], [9.94, 0.99, 4.48], [0.77, 9.09, 5.48], [7.16, 1.59, 3.82], [8.4, 10.15, 2.66], [5.66, 4.2, 7.66], [9.36, 2.22, 2.22], [1.38, 6.73, 6.52], [3.06, 4.97, 7.98], [9.5, 9.43, 9.08], [9.65, 5.02, 2.91], [6.25, 8.41, 10.16], [2.49, 7.75, 4.04], [2.85, 6.56, 1.58], [1.37, 5.81, 9.93], [3.03, 2.21, 5.17], [4.95, 6.67, 7.38], [4.28, 0.32, 6.09], [1.11, 2.29, 1.03], [1.01, 1.07, 8.85], [6.27, 9.37, 4.16], [4.13, 8.81, 2.61], [8.19, 4.59, 8.52], [4.57, 6.15, 3.3], [5.27, 0.54, 9.91], [4.27, 4.38, 1.67], [1.7, 5.47, 3.99], [5.41, 5.08, 5.37], [9.95, 2.85, 6.45], [5.92, 3.67, 3.48], [5.0, 7.67, 5.2], [3.17, 1.48, 10.12], [1.76, 4.11, 6.11], [3.14, 2.41, 7.6], [1.28, 8.38, 0.08], [10.05, 0.18, 0.94]], "Fe": [[3.35, 5.98, 5.69], [0.14, 7.09, 4.47], [8.49, 7.61, 3.12], [3.12, 10.11, 8.38], [6.27, 7.6, 2.43], [5.21, 9.05, 7.91], [8.63, 9.19, 4.91], [3.14, 7.32, 8.87], [4.8, 1.01, 3.69], [7.12, 8.36, 6.68], [1.06, 2.98, 4.03], [6.73, 0.56, 6.11], [7.94, 2.28, 7.7], [6.25, 10.09, 1.76], [1.57, 0.89, 6.45], [9.08, 1.83, 9.83], [9.3, 0.27, 6.98], [2.95, 2.12, 2.5], [0.39, 9.1, 2.96], [3.59, 4.03, 3.97], [7.22, 5.95, 6.47], [2.31, 0.21, 4.09], [1.16, 8.93, 7.8], [0.26, 5.11, 7.92], [3.04, 8.54, 6.34], [9.34, 7.51, 7.13], [9.56, 5.11, 5.6], [7.33, 0.12, 8.75], [6.79, 6.53, 8.84], [9.65, 4.36, 0.36], [5.35, 1.57, 7.88], [8.51, 8.53, 0.86], [4.41, 3.35, 9.48], [7.61, 3.69, 1.82], [7.39, 5.5, 3.83], [7.37, 3.63, 5.89], [5.42, 2.24, 1.59], [1.63, 4.5, 1.83], [0.36, 6.84, 1.75], [1.57, 3.42, 9.22], [8.75, 3.28, 4.14], [5.29, 2.6, 5.61], [6.77, 2.41, 9.79], [9.28, 6.76, 9.52], [2.12, 0.03, 1.43], [7.9, 6.06, 1.2]]}}, "density": {"method": "The volume that VASP's r²SCAN gave after the learned potential's quench.", "known_error": "Against 31 measured amorphous metals it was 3% high on average, and its root-mean-square error in a change was 9%.", "g_per_cm3": 7.81}}